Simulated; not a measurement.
{"formula": "LaZn2Al", "space_group": "Cmcm", "property": "surface energy and work function", "of": {"face": "(0 0 1)", "terminations": ["Zn, with Zn at 0.80 Å beneath it as cut", "LaAl, with Zn at 1.26 Å beneath it as cut"]}, "method": {"name": "r²SCAN on a slab", "program": "dft", "known_error": "In our r²SCAN tests, work functions were 0.2 eV too low on average and up to 0.7 (37 faces of 16 crystals), and five elements' mean surface energies within 21% of measurement; compounds' are untested."}, "notes": ["The surface stress is rough: in our test on one face of a metal, it went from 0.8 to 1.9 N/m with the mesh and the thickness.", "The cut breaks 20.1 La–Zn (3.10 to 3.52 Å), 12.1 Zn–Al (2.78 to 2.87 Å), 8.1 La–Al (3.48 Å), 4.0 La–La (3.97 Å) and 4.0 Zn–Zn (2.52 Å) bonds per nm², for the two new faces together.", "The slab's two sides differ, so its energy and stress are their means, and any pair of numbers is in the order of the terminations.", "The slab is bare and stoichiometric. A learned potential (PET-OMat) chose its cut and starting positions, from which r²SCAN relaxed it, with its middle held. A reconstruction may have been missed, and no other thickness was tried."], "structure": {"cell": {"a": 4.628, "b": 10.737, "c": 6.643}, "sites": [["La", "4c", 0, 0.1015, 0.25], ["Zn", "8f", 0, 0.3842, 0.0605], ["Al", "4c", 0, 0.8014, 0.25]], "relaxed_in": "r²SCAN", "starting_structure": "a calculated one from the Alexandria database", "slab": {"atoms": 16, "thickness_A": 13.3, "surface_cell": {"a": 4.63, "b": 5.85, "gamma": 66.7}}}, "values": {"mean_surface_energy_J_per_m2": 1.17, "work_function_eV": [4.01, 3.1], "mean_tensile_surface_stress_averaged_over_directions_N_per_m": 0.6, "outer_atoms_move_out_from_slab_middle_A": [{"Zn": -0.21}, {"La": -0.03, "Al": -0.29}]}, "ground_state": {"method": "r²SCAN", "program": "dft", "energy_above_hull_meV_per_atom": 37, "magnetic_order": "none"}, "notes_on_the_results": {"notes": ["Another cut of this face gives 1.15 J/m², as the mean of its two sides.", "Another cut of this face gives 1.17 J/m²."]}, "run_times": {"this_property": ["The learned potential PET-OMat, first guess at the structure, which DFT may not use (8 atoms): 8 s on 4 vCPUs (Intel Xeon).", "The learned potential PET-OMat, screening and relaxations of candidate slabs, 4 runs (at most 112 atoms): from 34 s (1 face) to 2.4 min (12 faces) on 16 vCPUs (AMD EPYC), summing to 4.5 min.", "r²SCAN relaxation in a fixed cell, 6 runs (cell with vacuum): from 16 s (16 atoms, 64 k-points, 5 steps) to 57 s (32 atoms, 32 k-points, 6 steps) on 16 vCPUs, summing to 2.8 min.", "r²SCAN single point, 10 runs: from 10 s (8 atoms, 1,440 k-points) to 67 s (32 atoms, 72 k-points, cell with vacuum) on 16 vCPUs, summing to 3.8 min.", "Together these used 3.0 vCPU-hours.", "These runs were for 6 cuts of its faces together."]}}